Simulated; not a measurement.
{"formula": "BaGaAs", "space_group": "C2/m", "property": "orbital make-up of the electronic states", "method": {"name": "r²SCAN+rVV10, with Löwdin's projections of the states", "program": "our DFT code", "known_error": "In our tests on 61 crystals, our DFT code and VASP agreed within 0.05 eV on a centre and 1 point on a share nine times in ten, but another choice of orbitals often changes a share by 10 to 60% of itself, and typically moves a centre by 0.1 eV, or by 0.3 for an early metal's d and 0.7 for a metal's p."}, "notes": ["Our DFT code projects the states on free atoms' orbitals, made orthogonal by Löwdin's method, and our own script averages over energy, so counts and shares are approximate.", "A shell's centre is the mean energy of the middle 80% of its filled states, over all its element's atoms, and its marks are the means around their 10% and 90% points. Its count includes its share of the bonds, so a formally empty shell has one too.", "Energies are from the Fermi level, and states are counted down to −17 eV. A shell may have gaps between its marks, so its centre is a mean and needn't be a level. Weight in a distant band can pull a mark far out, and the centre too.", "Densities of states are of both spins, and are converged to about 5%, except beside narrow peaks and in dips. Those at the Fermi level are averaged over about 0.1 eV, so beside a steep edge they take in its tail.", "The rest of the states lies in shells that aren't named, such as most elements' outer s, or in no orbital, as between the atoms. Most metals' empty p shells aren't projected on, so their neighbours' counts and shares take in part of that weight.", "The empty d shell of Ba is projected on for the shares, and not for the counts.", "The d shell of Ba is wide enough to take in part of the neighbours' states, so its weight at the Fermi level can be too high.", "These states are calculated without spin–orbit coupling, which would split Ba 5p."], "values": {"filled_shells": {"Ba 5p": {"electrons_per_atom": 6.0, "centre_eV": -14.12, "lower_mark_eV": -14.5, "upper_mark_eV": -13.4}, "Ga 4s": {"electrons_per_atom": 1.2, "centre_eV": -6.99, "lower_mark_eV": -11.6, "upper_mark_eV": -2.8}, "Ga 4p": {"electrons_per_atom": 2.3, "centre_eV": null, "lower_mark_eV": null, "upper_mark_eV": -0.9}, "As 4s": {"electrons_per_atom": 1.6, "centre_eV": -11.01, "lower_mark_eV": -12.5, "upper_mark_eV": -7.1}, "As 4p": {"electrons_per_atom": 4.2, "centre_eV": -2.9, "lower_mark_eV": -6.0, "upper_mark_eV": -1.4}}, "states_at_the_fermi_level_per_eV_per_atom": 0.16, "mean_states_per_eV_per_atom_in_ranges_from_the_fermi_level": {"−1.5 to 0 eV": 0.29, "−0.3 to 0 eV": 0.14, "0 to 0.3 eV": 0.24, "0 to 1.5 eV": 0.41}, "shares_at_the_fermi_level_percent": {"Ba 5d": 41, "Ga 4p": 33, "As 4p": 14, "Ga 4s": 3, "As 4s": 3, "the rest": 6}, "states_at_the_fermi_level_per_eV_per_atom_of_its_element": {"Ba 5d": 0.2, "Ga 4s": 0.014, "Ga 4p": 0.16, "As 4s": 0.012, "As 4p": 0.07}}, "structure": {"cell": {"a": 12.659, "b": 4.096, "c": 8.894, "beta": 132.62}, "sites": [["Ba", "4i", 0.2142, 0, 0.2097], ["Ga", "4i", 0.0353, 0, 0.404], ["As", "4i", 0.4867, 0, 0.2082]], "relaxed_in": "r²SCAN+rVV10", "starting_structure": "a calculated one from the Open Quantum Materials Database"}, "ground_state": {"method": "r²SCAN+rVV10", "program": "our DFT code", "energy_above_hull_meV_per_atom": 55, "magnetic_order": "none"}, "notes_on_the_results": {"notes": ["Part of Ga 4p lies far down, among the s bands, which pull its lower mark down to −11.7 eV, and can pull its centre too, which comes out at −3.84 eV, so neither is given as a value.", "Within 1.5 eV of the Fermi level the density of states, per eV and atom and averaged over about 0.1 eV, is highest (0.60) at the upper end of that range. Within 1.5 eV of the Fermi level it is lowest (0.14) at −0.15 eV."]}, "run_times": {"this_property": ["Our DFT code, r²SCAN+rVV10 single point with density of states, 2 runs (6 atoms, 10×10×10 k-mesh, 18×18×18 k-mesh for the density of states): 66 to 68 s each on 16 vCPUs (AMD EPYC).", "Of these, the runs added for the analysis of the shells (methods run: r²SCAN+rVV10) used 18 vCPU-minutes.", "Of these, the runs added for the analysis of the Fermi level (methods run: r²SCAN+rVV10) used 18 vCPU-minutes.", "A calculation may also rest on runs that weren't added for it."]}}